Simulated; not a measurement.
{"formula": "NdBi2O4Br", "space_group": "P4/mmm", "property": "self-trapping of a carrier as a small polaron", "of": {"carrier": "electron"}, "method": {"name": "r²SCAN supercell at one k-point, searched from several distortions in PBEsol, with the carrier's self-interaction avoided by taking its energy from an orbital of the distorted, neutral cell and its forces from a run with a twentieth of it", "program": "VASP 6.6.1, with our DFT code for the permittivities", "known_error": "In 34 cases in oxides and halides, of which only three were free holes, it agreed with measurement on whether a carrier traps itself."}, "notes": ["A starting distortion around a single atom was calculated for Bi, and for no other element. The 4f shell of Nd is frozen, so the electron can't go into it here. If it does in the real crystal, it is trapped more deeply.", "The values leave out spin–orbit coupling.", "The remaining notes are on the crystal's structure and ground state.", "Nd is calculated as trivalent, with its 4f electrons held in the core, so their moment and levels are left out. Its PAW file is pslibrary's, regenerated with an added f projector that was set by agreement with VASP.", "The gap in r²SCAN is typically 20 to 30% too narrow, by our tests.", "With spin–orbit coupling a gap in r²SCAN is usually too narrow, so it needn't be nearer the real one than the gap without.", "The ground state's values with spin–orbit coupling are our DFT code's without it, plus the changes that VASP finds in r²SCAN, since our DFT code can't add it with our PAW files that hold 4f electrons in the core."], "caution": "The crystal's structure or ground state is in some doubt; see the notes after the results.", "values": {"trapping_energy_eV": 0.0}, "structure": {"cell": {"a": 3.945, "c": 9.344}, "sites": [["Nd", "1a", 0, 0, 0], ["Bi", "2h", 0.5, 0.5, 0.272], ["O", "4i", 0, 0.5, 0.1571], ["Br", "1b", 0, 0, 0.5]], "relaxed_in": "r²SCAN", "starting_structure": "a measured one from the Crystallography Open Database"}, "ground_state": {"method": "r²SCAN", "program": "our DFT code", "energy_above_hull_meV_per_atom": 0, "magnetic_order_without_4f_moments": "none"}, "notes_on_the_results": {"notes": ["The supercell has 64 atoms, and its images lie 11.2 Å apart. In that cell, at one mean-value k-point, away from Γ, VASP relaxed three starting distortions with PBEsol, in which none bound the electron, and then the likeliest of them with r²SCAN. In r²SCAN, at that k-point, the undistorted cell's lowest empty orbital is 74% on Bi, 15% on O and 10% on Br, counting only what lies within spheres about the atoms, which would miss much of it if it is s-like.", "No self-trapped electron was found. From the likeliest starting structure it spread too far to count as localised in both functionals, even when the forces that it exerts on the atoms were artificially increased. So the trapping energy is given as 0. A large polaron, wider than the cell, isn't ruled out.", "The remaining notes are on the crystal's structure and ground state.", "The ground state's band edges weren't searched for again with spin–orbit coupling, so its gap with that may be too wide."]}, "run_times": {"this_property": ["Our DFT code, r²SCAN single point, 2 runs (8 atoms): 5 s (64 k-points) and 6 s (256 k-points) on 4 vCPUs (Intel Xeon).", "Our DFT code, r²SCAN DFPT Γ-point phonons, permittivity and Born charges with their ground state (8 atoms, 100 k-points, 400-point k-mesh for the field's response in a reduced basis, 1,176-point k-mesh for the sum of the electric susceptibility): 61 s on 16 vCPUs (AMD EPYC)."]}}